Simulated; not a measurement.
{"formula": "C8H17N5O2", "space_group": "P-1", "property": "orbital make-up of the electronic states", "method": {"name": "r²SCAN+rVV10, with Löwdin's projections of the states", "program": "our DFT code", "known_error": "In our tests on 61 crystals, our DFT code and VASP agreed within 0.05 eV on a centre and 1 point on a share nine times in ten, but another choice of orbitals often changes a share by 10 to 60% of itself, and typically moves a centre by 0.1 eV, or by 0.3 for an early metal's d and 0.7 for a metal's p."}, "notes": ["Our DFT code projects the states on free atoms' orbitals, made orthogonal by Löwdin's method, and our own script averages over energy, so counts and shares are approximate.", "A shell's centre is the mean energy of the middle 80% of its filled states, over all its element's atoms, and its marks are the means around their 10% and 90% points. Its count includes its share of the bonds, so a formally empty shell has one too.", "What a shell has below the lowest energy that is counted, as in the 2s bands of N, O and F, is left out, so its count can be short.", "Energies are from the valence-band top, and states are counted down to −12 eV. A shell may have gaps between its marks, so its centre is a mean and needn't be a level. Weight in a distant band can pull a mark far out, and the centre too.", "The shares of the highest filled and the lowest empty state are means over any states that are degenerate with them. Those within 0.3 eV can differ, since a flatter band nearby can outweigh that state.", "The rest of the states lies in shells that aren't named, such as most elements' outer s, or in no orbital, as between the atoms.", "The remaining notes are on the crystal's structure and ground state.", "In a crystal of molecules, the gap in r²SCAN+rVV10 was typically 35 to 45% narrower than by G₀W₀ in our tests."], "values": {"filled_shells": {"C 2p": {"electrons_per_atom": 2.6, "centre_eV": -4.8, "lower_mark_eV": -8.5, "upper_mark_eV": -2.0}, "H 1s": {"electrons_per_atom": 0.6, "centre_eV": -5.23, "lower_mark_eV": -9.6, "upper_mark_eV": -1.8}, "O 2p": {"electrons_per_atom": 4.8, "centre_eV": -3.28, "lower_mark_eV": -7.7, "upper_mark_eV": -0.5}, "N 2p": {"electrons_per_atom": 3.9, "centre_eV": -4.07, "lower_mark_eV": -9.6, "upper_mark_eV": -0.4}}, "shares_within_0.3_eV_of_the_valence_band_top_percent": {"N 2p": 72, "O 2p": 17, "C 2p": 7, "H 1s": 3, "the rest": 2}, "shares_within_0.3_eV_of_the_conduction_band_bottom_percent": {"C 2p": 53, "N 2p": 34, "H 1s": 7, "the rest": 5}, "shares_of_the_highest_filled_state_percent": {"N 2p": 93, "C 2p": 3, "O 2p": 2, "H 1s": 1, "the rest": 1}, "shares_of_the_lowest_empty_state_percent": {"C 2p": 52, "N 2p": 32, "H 1s": 9, "the rest": 6}}, "structure": {"cell": {"a": 5.757, "b": 8.879, "c": 10.462, "alpha": 89.27, "beta": 75.91, "gamma": 84.45}, "sites": [["C", "2i", 0.007, 0.328, 0.3866], ["C", "2i", 0.0735, 0.242, 0.4981], ["C", "2i", 0.0812, 0.1405, 0.8447], ["C", "2i", 0.1, 0.3914, 0.1702], ["C", "2i", 0.1139, 0.9912, 0.77], ["C", "2i", 0.1767, 0.8131, 0.0819], ["C", "2i", 0.2563, 0.5162, 0.6962], ["C", "2i", 0.3728, 0.9506, 0.6954], ["H", "2i", 0.0003, 0.9976, 0.6997], ["H", "2i", 0.0546, 0.9001, 0.8382], ["H", "2i", 0.0707, 0.7463, 0.4123], ["H", "2i", 0.1179, 0.1224, 0.4708], ["H", "2i", 0.1456, 0.2302, 0.7764], ["H", "2i", 0.1925, 0.1331, 0.9161], ["H", "2i", 0.1848, 0.7068, 0.0283], ["H", "2i", 0.2352, 0.2826, 0.5173], ["H", "2i", 0.2055, 0.43, 0.9716], ["H", "2i", 0.2439, 0.8987, 0.0095], ["H", "2i", 0.3813, 0.8868, 0.1881], ["H", "2i", 0.3914, 0.8427, 0.6424], ["H", "2i", 0.4064, 0.3117, 0.0376], ["H", "2i", 0.3613, 0.1542, 0.2372], ["H", "2i", 0.4286, 0.0382, 0.6219], ["H", "2i", 0.42, 0.5719, 0.4167], ["H", "2i", 0.4824, 0.6273, 0.2506], ["O", "2i", 0.3355, 0.7875, 0.1676], ["O", "2i", 0.4725, 0.0594, 0.2163], ["N", "2i", 0.1104, 0.5241, 0.8179], ["N", "2i", 0.1659, 0.3137, 0.27], ["N", "2i", 0.2032, 0.5886, 0.5897], ["N", "2i", 0.2544, 0.3824, 0.0521], ["N", "2i", 0.4657, 0.4318, 0.6754]], "relaxed_in": "r²SCAN+rVV10", "starting_structure": "a measured one from the Crystallography Open Database"}, "ground_state": {"method": "r²SCAN+rVV10", "program": "our DFT code", "energy_above_hull_meV_per_atom": 111, "magnetic_order": "none"}, "notes_on_the_results": {"notes": ["The remaining notes are on the crystal's structure and ground state.", "Its volume ends 6% smaller than in the measured structure from which it began. The calculation leaves out thermal and zero-point expansion."]}, "run_times": {"this_property": ["Our DFT code, r²SCAN+rVV10 single point with density of states (64 atoms, 45 k-points, 420-point k-mesh for the density of states): 1.8 min on 16 vCPUs (AMD EPYC)."]}}